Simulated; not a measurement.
{"formula": "FeSb2O4", "space_group": "P4_2/m", "property": "magnetic ground state among collinear orders", "method": {"name": "r²SCAN+U (U = 2.5 eV on Fe)", "program": "dft", "known_error": "On oxides and halides with a U in our tests, it told rightly whether a magnet has a net moment or is an antiferromagnet in 158 of 184, missed measured ordered moments by 0.3 μB on average, and gave an order to 10 of 11 that really have none. Its competing phases and elements may have used any of our builds. Put on one zero, their energies agreed within 0.13 meV per atom in nine of ten, but about one magnetic run in fifty ended in another state."}, "notes": ["The moments are spins alone, and a site's is that within a sphere whose radius is about 0.4 of its atom's shortest bond.", "A label such as O1 counts that element's sites, in the structure's order.", "The values with spin–orbit coupling rest on a further run, with no atom moved and the spins started along c. All the others leave it out.", "In our tests on oxides, the gap in r²SCAN with a U missed measured ones by 0.5 eV on average, and was about as often too wide as too narrow."], "caution": "Some of these results are doubtful; see the notes after them.", "structure": {"cell": {"a": 8.526, "c": 6.482}, "sites": [["Fe", "4i", 0, 0.5, 0.2408], ["Sb", "4j", 0.1915, 0.0573, 0], ["Sb", "4j", 0.3171, 0.7003, 0], ["O", "4j", 0.1115, 0.6086, 0], ["O", "4j", 0.4046, 0.1304, 0], ["O", "8k", 0.1265, 0.2653, 0.2986]], "relaxed_in": "r²SCAN+U (U = 2.5 eV on Fe)", "starting_structure": "a calculated one from the Alexandria database"}, "values": {"magnetic_order": "antiferromagnetic", "kind_of_order_is_decided_in_this_method": true, "net_moment_μB_per_formula_unit": 0.0, "site_moments_μB": {"Fe": [3.43, -3.43], "O1": [0.05, -0.05]}, "with_spin_orbit": {"sizes_of_spin_moments_μB": {"Fe": 3.43}}, "without_it_on_the_same_k_points": {"sizes_of_spin_moments_μB": {"Fe": 3.43}}, "list_of_orders": [{"order": "the ground state's order (spins opposed in none of the Fe–Fe pairs at 3.12 Å, all at 3.36 Å and half at 6.03 Å)", "energy_meV_per_magnetic_atom": -4.0}, {"order": "spins opposed in none of the Fe–Fe pairs at 3.12 Å, none at 3.36 Å and all at 6.03 Å", "energy_meV_per_magnetic_atom": -2.8}, {"order": "spins opposed in all of the Fe–Fe pairs at 3.12 Å, all at 3.36 Å and none at 6.03 Å", "energy_meV_per_magnetic_atom": -1.9}, {"order": "spins opposed in none of the Fe–Fe pairs at 3.12 Å, none at 3.36 Å and half at 6.03 Å", "energy_meV_per_magnetic_atom": -1.5}, {"order": "parallel spins", "energy_meV_per_magnetic_atom": 0}]}, "ground_state": {"method": "r²SCAN+U", "program": "dft", "energy_above_hull_meV_per_atom": 136}, "notes_on_the_results": {"notes": ["By their coarse meshes of k-points, the list's energies can be several meV off.", "Started from a learned potential's guess instead, DFT relaxes the crystal into another form, with space group P4_2/mbc and 15.97 Å³ per atom, which is 136 meV per atom lower. That form is antiferromagnetic, with moments of up to 3.47 μB within atomic spheres.", "The crystal lies 136 meV per atom above another structure of this formula, one from the Materials Project in space group P4_2/mbc.", "Spins are parallel out to 3.12 Å, and opposed in all of the Fe–Fe pairs at 3.36 Å. The spins form (101) layers 2.5 to 2.7 Å apart, two up and two down.", "This is the lowest state found from ten collinear starts. The list's distances and energies, per Fe, are from rougher runs with fewer k-points, on the structure relaxed from parallel spins. With the full k-points, and relaxed only where that promised a gain, this state lies 4.0 meV per Fe below parallel spins. Relaxing this order promised next to no gain, so its structure is the one to which the parallel start relaxed. The list leaves out further states, from −0.8 up.", "The electrons with a U may settle in several states, and this is the lowest that a search found in this cell."]}}